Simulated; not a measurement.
{"formula": "U2OsC2", "space_group": "I4/mmm", "property": "Mössbauer parameters", "of": {"nucleus": "189Os"}, "method": {"name": "r²SCAN", "program": "dft", "known_error": "These runs use the DFT code's usual PAW data, as the ground state did."}, "notes": ["The parameters are for atoms at rest. Velocities are for the γ ray of 36.2 keV. The coupling is eQVzz, for the ground level's tabulated quadrupole moment Q of +860 mb (Stone, IAEA, INDC(NDS)-0833, 2021).", "The hyperfine field rests on the calculated magnetic order, leaves out its orbital and dipolar parts, which can be as large, and isn't given as a value. It has hardly been tested at this nucleus, and may be several times off.", "The isomer shift is against a source of ¹⁸⁹Ir, from the density at the nucleus by a straight line that is fitted to the measured shifts of 5 sites. So few sites, none of them in an alloy, make the known error itself unsure, and three of them are complex ions, which we calculated in salts of our own choice. We haven't compared this nucleus's calculated couplings with measured ones.", "Spin–orbit coupling is left out, which can move the gradients at and beside U and Os. In our tests it moved some heavy elements' by next to nothing, and Bi's in Bi₂Se₃ by over half.", "The gradients are those of the magnetic state, whose order, uneven filling of the orbitals or slight distortion can give a site a gradient or an asymmetry that the structure's symmetry forbids.", "The remaining notes are on the crystal's structure and ground state.", "A partly filled 5f shell has several states in r²SCAN, and a calculation can end in one that is up to 0.1 eV per atom above the lowest, with another gap and another ranking of the magnetic orders. In our tests, r²SCAN's volumes for metals with moments on uranium ran from 4% too small to 7% too large. In our tests against measurement, r²SCAN bound uranium's carbides too weakly, by 0.05 to 0.3 eV per atom, and most where they have least carbon.", "DFT can miss strong correlation in the 5f bands of uranium, so the real states at the Fermi level may be quite different.", "r²SCAN can give a metal moments that are too large, or that the real one lacks, and can choose the wrong order."], "caution": "The crystal's structure or ground state is in some doubt; see the notes after the results.", "values": {"sites": {"Os": {"isomer_shift_mm_per_s": -0.98, "quadrupole_coupling_mm_per_s": -36.91, "Vzz_1e21_V_per_m2": -51.8, "asymmetry": 0, "Vzz_axis": "along c (towards a neighbouring C)", "contact_hyperfine_field_T": null}}}, "structure": {"cell": {"a": 3.447, "c": 12.665}, "sites": [["U", "4e", 0, 0, 0.3544], ["Os", "2a", 0, 0, 0], ["C", "4e", 0, 0, 0.17]], "relaxed_in": "r²SCAN", "starting_structure": "a calculated one from the Materials Project"}, "ground_state": {"method": "r²SCAN", "program": "dft", "energy_above_hull_meV_per_atom": 0, "magnetic_order": "antiferromagnetic"}, "notes_on_the_results": {"notes": ["At Os the calculation gives a contact hyperfine field of zero.", "By Löwdin's projections in the DFT code, Os's d orbitals hold 6.78 electrons, and dxy + dx²−y² − (dxz + dyz)/2 − dz² is +0.24, with z along the axis of Vzz. These counts move charge from anions to cations, so they compare only between sites with like neighbours, and to about 0.03 electron. A positive imbalance makes Vzz more positive, but uneven p orbitals, which aren't counted, often outweigh it.", "The remaining notes are on the crystal's structure and ground state.", "The ground state's moments on uranium are the spins alone, without the orbital moments that spin–orbit coupling brings. The real moments on uranium, and their order, may be quite different, and in many such metals they vanish.", "Spin–orbit coupling takes the ground state's density of states at the Fermi level from 0.41 to 0.58 per eV per atom. So large a change may come from a sharp peak, and is then unreliable."]}, "run_times": {"this_property": ["r²SCAN single point with electric field gradients (10 atoms, 2,592 k-points, spin-polarised): 1.7 min on 16 vCPUs (Intel Xeon).", "r²SCAN single point with electric field gradients on a coarser k-mesh as a check (10 atoms, 1,296 k-points, spin-polarised): 1.9 min on 4 vCPUs (Intel Xeon).", "r²SCAN single point (10 atoms, 588 k-points, spin-polarised): 1.7 min on 4 vCPUs (AMD EPYC).", "Together these used 42 vCPU-minutes."]}}